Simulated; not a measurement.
{"series": "A free film of monoclinic (P2₁/c) HfO2 with (001) faces, 4 layers of cations thick, at its crystal's own lattice, with both faces ended alike", "what_changes": "the ending", "about": "These values are gathered from the members' own records, and the series may have further members that aren't given here. A pair of members is compared in the methods that have both. The methods disagree on it if two put it in opposite orders, each by more than any stated margin, and it's otherwise too close to tell if one is within that margin. Signs are counted likewise. A percentage is null where the mean size is within the margin. Agreement between methods doesn't show that they're right.", "quantities": [{"quantity": "the film's gap, in eV", "methods_and_checks": [{"for": ["bare"], "about": "Single points, in VASP unless another code is named, on r²SCAN+rVV10 structures that the learned potential PET-MAD searched, at 0 K with static nuclei. One-shot HSE06 is HSE06's energy and levels on r²SCAN+rVV10's orbitals, without self-consistency. The crystals' ionisation energies in HSE06, one-shot or self-consistent, against 9 from photoemission on oxides and GaN: 7% off on average (our mark is 10%), and 3 are too large in size; the changes between them are 71% off (mark 50%), and 24 of 27 go the right way. This missed our marks. A search with twice the effort, from another seed, found a lower form, by over 0.02 J/m², in 0 of 40 bare films that keep their phase. The largest gain was 0.00 J/m², or 0% of their mean surface energy. The records give the forms so found, but a film with no such start may have missed as much. One-shot gaps are wider than self-consistent ones by 10% in TiO2, 32% in CeO2, and within 5% of them in our other compounds that had both."}, {"for": ["2 × (H2O taken up) on each face"], "about": "Single points, in VASP unless another code is named, on r²SCAN+rVV10 structures that the learned potential PET-MAD searched, at 0 K with static nuclei. One-shot HSE06 is HSE06's energy and levels on r²SCAN+rVV10's orbitals, without self-consistency. The crystals' ionisation energies in HSE06, one-shot or self-consistent, against 9 from photoemission on oxides and GaN: 7% off on average (our mark is 10%), and 3 are too large in size; the changes between them are 71% off (mark 50%), and 24 of 27 go the right way. This missed our marks. A search with twice the effort, from another seed, found a lower form, by over 0.02 J/m², in 3 of 34 films with an ending or moved ions that keep their phase. The largest gain was 0.09 J/m², or 8% of their mean surface energy. The records give the forms so found, but a film with no such start may have missed as much. With hydrogen on the faces, the levels depend on which of several nearly tied arrangements is lowest. In 33 of our first 94 watered films with several forms, those within 0.1 eV of each other differed by over 0.5 eV in the vacuum's step, and by up to 1.9 eV, or 30% of an ionisation energy. One-shot gaps are wider than self-consistent ones by 10% in TiO2, 32% in CeO2, and within 5% of them in our other compounds that had both."}, {"for": ["2 × (O replaced by 2 F) on each face"], "about": "Single points, in VASP unless another code is named, on r²SCAN+rVV10 structures that the learned potential PET-MAD searched, at 0 K with static nuclei. One-shot HSE06 is HSE06's energy and levels on r²SCAN+rVV10's orbitals, without self-consistency. The crystals' ionisation energies in HSE06, one-shot or self-consistent, against 9 from photoemission on oxides and GaN: 7% off on average (our mark is 10%), and 3 are too large in size; the changes between them are 71% off (mark 50%), and 24 of 27 go the right way. This missed our marks. A search with twice the effort, from another seed, found a lower form, by over 0.02 J/m², in 3 of 34 films with an ending or moved ions that keep their phase. The largest gain was 0.09 J/m², or 8% of their mean surface energy. The records give the forms so found, but a film with no such start may have missed as much. One-shot gaps are wider than self-consistent ones by 10% in TiO2, 32% in CeO2, and within 5% of them in our other compounds that had both."}], "members": [{"member": "bare", "r²SCAN+rVV10": 4.19, "one-shot HSE06": 5.4, "HSE06": 5.27}, {"member": "2 × (H2O taken up) on each face", "r²SCAN+rVV10": 4.74, "one-shot HSE06": 5.97, "HSE06": 5.87}, {"member": "2 × (O replaced by 2 F) on each face", "r²SCAN+rVV10": 4.83, "one-shot HSE06": 6.07, "HSE06": 5.98}], "agreement": {"margin": 0.05, "all methods": {"on_each_member's_sign": {"agree": 3, "disagree": 0}, "on_each_pair's_order": {"agree": 3, "disagree": 0}}, "one-shot HSE06 against r²SCAN+rVV10": {"on_each_member's_sign": {"agree": 3, "disagree": 0}, "on_each_pair's_order": {"agree": 3, "disagree": 0}, "mean_difference": 1.23, "mean_absolute_difference_as_percent_of_the_mean_size": 26.7, "mean_absolute_difference_in_changes_between_members_as_percent_of_their_mean_size": 4.7}, "HSE06 against r²SCAN+rVV10": {"on_each_member's_sign": {"agree": 3, "disagree": 0}, "on_each_pair's_order": {"agree": 3, "disagree": 0}, "mean_difference": 1.12, "mean_absolute_difference_as_percent_of_the_mean_size": 24.4, "mean_absolute_difference_in_changes_between_members_as_percent_of_their_mean_size": 10.9}}}, {"quantity": "the crystal's ionisation energy through the film's faces, as their mean, in eV", "methods_and_checks": [{"for": ["bare"], "about": "Single points, in VASP unless another code is named, on r²SCAN+rVV10 structures that the learned potential PET-MAD searched, at 0 K with static nuclei. One-shot HSE06 is HSE06's energy and levels on r²SCAN+rVV10's orbitals, without self-consistency. The crystals' ionisation energies in HSE06, one-shot or self-consistent, against 9 from photoemission on oxides and GaN: 7% off on average (our mark is 10%), and 3 are too large in size; the changes between them are 71% off (mark 50%), and 24 of 27 go the right way. This missed our marks. A search with twice the effort, from another seed, found a lower form, by over 0.02 J/m², in 0 of 40 bare films that keep their phase. The largest gain was 0.00 J/m², or 0% of their mean surface energy. The records give the forms so found, but a film with no such start may have missed as much. One-shot gaps are wider than self-consistent ones by 10% in TiO2, 32% in CeO2, and within 5% of them in our other compounds that had both."}, {"for": ["2 × (H2O taken up) on each face"], "about": "Single points, in VASP unless another code is named, on r²SCAN+rVV10 structures that the learned potential PET-MAD searched, at 0 K with static nuclei. One-shot HSE06 is HSE06's energy and levels on r²SCAN+rVV10's orbitals, without self-consistency. The crystals' ionisation energies in HSE06, one-shot or self-consistent, against 9 from photoemission on oxides and GaN: 7% off on average (our mark is 10%), and 3 are too large in size; the changes between them are 71% off (mark 50%), and 24 of 27 go the right way. This missed our marks. A search with twice the effort, from another seed, found a lower form, by over 0.02 J/m², in 3 of 34 films with an ending or moved ions that keep their phase. The largest gain was 0.09 J/m², or 8% of their mean surface energy. The records give the forms so found, but a film with no such start may have missed as much. With hydrogen on the faces, the levels depend on which of several nearly tied arrangements is lowest. In 33 of our first 94 watered films with several forms, those within 0.1 eV of each other differed by over 0.5 eV in the vacuum's step, and by up to 1.9 eV, or 30% of an ionisation energy. One-shot gaps are wider than self-consistent ones by 10% in TiO2, 32% in CeO2, and within 5% of them in our other compounds that had both."}, {"for": ["2 × (O replaced by 2 F) on each face"], "about": "Single points, in VASP unless another code is named, on r²SCAN+rVV10 structures that the learned potential PET-MAD searched, at 0 K with static nuclei. One-shot HSE06 is HSE06's energy and levels on r²SCAN+rVV10's orbitals, without self-consistency. The crystals' ionisation energies in HSE06, one-shot or self-consistent, against 9 from photoemission on oxides and GaN: 7% off on average (our mark is 10%), and 3 are too large in size; the changes between them are 71% off (mark 50%), and 24 of 27 go the right way. This missed our marks. A search with twice the effort, from another seed, found a lower form, by over 0.02 J/m², in 3 of 34 films with an ending or moved ions that keep their phase. The largest gain was 0.09 J/m², or 8% of their mean surface energy. The records give the forms so found, but a film with no such start may have missed as much. One-shot gaps are wider than self-consistent ones by 10% in TiO2, 32% in CeO2, and within 5% of them in our other compounds that had both."}], "members": [{"member": "bare", "r²SCAN+rVV10": 7.8, "one-shot HSE06": 8.54, "HSE06": 8.52}, {"member": "2 × (H2O taken up) on each face", "r²SCAN+rVV10": 6.28, "one-shot HSE06": 7.02, "HSE06": 6.99}, {"member": "2 × (O replaced by 2 F) on each face", "r²SCAN+rVV10": 9.5, "one-shot HSE06": 10.24, "HSE06": 10.36}], "agreement": {"margin": 0.05, "all methods": {"on_each_member's_sign": {"agree": 3, "disagree": 0}, "on_each_pair's_order": {"agree": 3, "disagree": 0}}, "one-shot HSE06 against r²SCAN+rVV10": {"on_each_member's_sign": {"agree": 3, "disagree": 0}, "on_each_pair's_order": {"agree": 3, "disagree": 0}, "mean_difference": 0.74, "mean_absolute_difference_as_percent_of_the_mean_size": 9.4, "mean_absolute_difference_in_changes_between_members_as_percent_of_their_mean_size": 0.0}, "HSE06 against r²SCAN+rVV10": {"on_each_member's_sign": {"agree": 3, "disagree": 0}, "on_each_pair's_order": {"agree": 3, "disagree": 0}, "mean_difference": 0.763, "mean_absolute_difference_as_percent_of_the_mean_size": 9.7, "mean_absolute_difference_in_changes_between_members_as_percent_of_their_mean_size": 4.7}}}, {"quantity": "the mean surface stress, in N/m", "methods_and_checks": [{"for": ["bare"], "about": "Single points, in VASP unless another code is named, on r²SCAN+rVV10 structures that the learned potential PET-MAD searched, at 0 K with static nuclei. One-shot HSE06 is HSE06's energy and levels on r²SCAN+rVV10's orbitals, without self-consistency. It hasn't been checked against measurements. A search with twice the effort, from another seed, found a lower form, by over 0.02 J/m², in 0 of 40 bare films that keep their phase. The largest gain was 0.00 J/m², or 0% of their mean surface energy. The records give the forms so found, but a film with no such start may have missed as much."}, {"for": ["2 × (H2O taken up) on each face", "2 × (O replaced by 2 F) on each face"], "about": "Single points, in VASP unless another code is named, on r²SCAN+rVV10 structures that the learned potential PET-MAD searched, at 0 K with static nuclei. One-shot HSE06 is HSE06's energy and levels on r²SCAN+rVV10's orbitals, without self-consistency. It hasn't been checked against measurements. A search with twice the effort, from another seed, found a lower form, by over 0.02 J/m², in 3 of 34 films with an ending or moved ions that keep their phase. The largest gain was 0.09 J/m², or 8% of their mean surface energy. The records give the forms so found, but a film with no such start may have missed as much."}], "members": [{"member": "bare", "r²SCAN+rVV10": 3.58}, {"member": "2 × (H2O taken up) on each face", "r²SCAN+rVV10": 0.8}, {"member": "2 × (O replaced by 2 F) on each face", "r²SCAN+rVV10": -0.53}]}]}